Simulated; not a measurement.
{"formula": "Rb2Cd5As4", "space_group": "Cmcm", "property": "Bader charges", "method": {"name": "r²SCAN+rVV10, with Bader's analysis of the density", "program": "our DFT code", "known_error": "In our tests on over 100 crystals, our DFT code's and VASP's mean charges of an element differed by 0.01 e in the median, and by about 0.3 e at most, in perchlorates, where our DFT code's match a calculation with all the electrons."}, "notes": ["A Bader charge is not an oxidation state: in a salt it's usually smaller, and in an alloy it also counts how the atoms share the space.", "Our own script averages the atoms' charges, and gives any maximum of the density on a bond between two like atoms of a non-metal or metalloid to those atoms."], "caution": "The crystal's structure or ground state is in some doubt; see the notes after the results.", "structure": {"cell": {"a": 12.423, "b": 7.576, "c": 12.486}, "sites": [["Rb", "8e", 0.2093, 0, 0], ["Cd", "4c", 0, 0.0064, 0.25], ["Cd", "8f", 0, 0.3495, 0.6059], ["Cd", "8g", 0.1469, 0.3809, 0.25], ["As", "8f", 0, 0.2736, 0.0992], ["As", "8g", 0.1568, 0.7519, 0.25]], "relaxed_in": "r²SCAN+rVV10", "starting_structure": "a measured one from the Crystallography Open Database"}, "values": {"mean_charges_e": {"Rb": 0.77, "Cd": 0.49, "As": -0.99}, "mean_basin_volumes_Å3": {"Rb": 28.2, "Cd": 22.0, "As": 31.9}}, "ground_state": {"method": "r²SCAN+rVV10", "program": "our DFT code", "energy_above_hull_meV_per_atom": 0, "magnetic_order": "none"}, "notes_on_the_results": {"notes": ["The remaining notes are on the crystal's structure and ground state.", "In r²SCAN+rVV10, a gap as narrow as this crystal's is often half the real one, or less."]}, "run_times": {"this_property": ["Our DFT code, r²SCAN+rVV10 single point with Bader charges (22 atoms, 75 k-points): 26 s on 16 vCPUs (Intel Xeon)."]}}